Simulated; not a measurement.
{"step": "SiCl* + H* → HCl* + Si*", "face": "NiSi₂(111)", "about": "Part of a network of reactions for the thermal atomic layer deposition of NiSi2 on itself. The slab was cut from the crystal at rev-vdW-DF2's lattice (a = 5.437 Å), and is 10.9 Å thick, with its lowest 50% of atoms held and Si outermost. In rev-vdW-DF2 it had the lowest surface energy of 18 endings of 9 low-index faces that aren't polar, each in its smallest cell, at chemical potentials midway between those of the film's equilibria with its two neighbouring solids. In rev-vdW-DF2's tests of this slab with Cl, CO and an adatom, a finer k-mesh than the energies' moved an energy of adsorption by up to 0.02 eV (2.5%), a wider cell (where the site was the same) by 0.009 eV (1.1%), and more held layers by 0.01 eV (1.2%), where the percentages are of those energies' mean size.", "method": "Plane-wave PAW DFT in our DFT code. rev-vdW-DF2 made the structures and vibrations, from starts that learned potentials proposed, and r²SCAN+rVV10, optB88-vdW and RPBE are single points on those structures. optB88-vdW is close kin to rev-vdW-DF2, so their agreement shows little, and RPBE has no dispersion, so it binds large fragments too weakly. A star marks what is adsorbed. Each fragment is alone in its cell on a clean face, where a film that grows is crowded and rough. Energies are electronic, with no zero-point energy unless they say so. The slab is Ni36Si72, with its lowest 54 atoms held, in a cell of 1.15 nm² by 27.5 Å, with a dipole correction. Its k-mesh is 2×2 shifted for structures and 3×3 shifted for energies, which are extrapolated from a Gaussian smearing of 0.2 eV. Each energy had a search for lower electronic states. rev-vdW-DF2's also tested for a magnet, and the other methods have spin only where it found one. Wavenumbers are with the slab held still, so by the reduced mass the stretch of a bond to one of its atoms is too low, by up to about half where that atom is much the lighter. Reactants and products are each at their lowest found, and apart, from runs that aren't among those timed here. Atoms count as bonded within 1.22 times the sum of their covalent radii plus 0.1 Å, and hollows of different stacking aren't told apart.", "search": "The learned potential PET-MAD began 18 scans and 40 guesses with the bonds half made, and refined the lowest, which it also tried at 24 other places. Another learned potential climbed from 32 copies of the lowest tops. DFT tried 1 of the lowest paths, and a lower one may exist. Moves between sites and conformers are taken to be faster than the step. One calculator jumped between all these structures, which is the likely cause of any warning on its trajectory's energy.", "known_errors": ["Against 15 barriers of small molecules on Ru, Rh, Ir and NiAl, derived from measurements (three are those of functionals that match molecular beams, one of them RPBE), the mean absolute error was 0.41 eV (46% of the mean size) in rev-vdW-DF2, 0.50 (55%) in r²SCAN+rVV10, 0.35 (39%) in optB88-vdW and 0.16 (18%) in RPBE. On average rev-vdW-DF2 put the 7 from the gas 0.56 eV (77%) too low, the 5 splittings on the surface 0.29 eV (31%) too low and the 3 recombinations 0.28 eV (22%) too high. In rev-vdW-DF2, 29 differences between them of over 0.2 eV (0.87 on average) were 58% off, and 86% had the right sign. So rev-vdW-DF2 missed our pass mark (0.2 eV and 25%, with differences under 50% off and 85% right in sign). RPBE met it. Trends between faces are barely tested. No measured case had a halogen, a precursor or a large ligand, or was on Mo or a silicide.", "A random 162 steps were searched again on PET-MAD alone, about three times as hard and from another seed. In rev-vdW-DF2 its top was over 0.1 eV lower (about 14% of a typical barrier) in 24, and that much higher in 11. Only 10 of the lower ones were converged saddles that lead to the products, and those were at most 0.5 eV lower.", "As a test of the program alone, VASP made r²SCAN+rVV10 single points on the same structures for 1099 steps of smaller fragments without spin. Its barriers differed from our DFT code's by a mean 0.004 eV (0.6% of their mean size), and by at most 0.03."], "outcome": "The top is a saddle that was converged on DFT's forces, with a negative curvature along its mode. DFT relaxations from its two sides gave the structures before and after it. Those could stop at 0.05 eV/Å, so either may be a shelf and no true minimum.", "top_above_the_reactants_eV": {"rev-vdW-DF2": 1.22, "r²SCAN+rVV10": 1.51, "optB88-vdW": 1.23, "RPBE": 1.28, "range": "0.29 eV, 22% of their mean size (0.29 eV without RPBE)"}, "reaction_energy_eV": {"rev-vdW-DF2": 0.82, "r²SCAN+rVV10": 1.04, "optB88-vdW": 0.84, "RPBE": 0.69, "range": "0.35 eV, 41% of their mean size (0.22 eV without RPBE)", "signs": "agree"}, "rates": {"about": "By transition-state theory, at kT/h over the highest in free energy of the top and the two sides, with no tunnelling, diffusion or count of equivalent paths. Where two fragments meet, a constant is per site, and is to be multiplied by both coverages. The adsorbate's atoms vibrate harmonically on a rigid slab, with imaginary modes and those under 50 cm⁻¹ raised to that, which understates the entropy of what is loosely bound.", "°C": [200, 300, 400], "forward": {"rev-vdW-DF2_zero_point_change_to_the_top_eV": -0.12, "rev-vdW-DF2_prefactor_over_the_top_at_300_°C_per_s": "6.4e+12", "log10_rate_constant_per_s": {"rev-vdW-DF2": [1.0, 3.1, 4.6], "r²SCAN+rVV10": [-2.2, 0.5, 2.4], "optB88-vdW": [0.9, 3.0, 4.5], "RPBE": [0.3, 2.5, 4.1], "range": [3.2, 2.6, 2.2], "range_without_RPBE": [3.2, 2.6, 2.2]}}, "backward": {"rev-vdW-DF2_zero_point_change_to_the_top_eV": -0.09, "rev-vdW-DF2_prefactor_over_the_top_at_300_°C_per_s": "5.6e+11", "log10_rate_constant_per_s": {"rev-vdW-DF2": [8.5, 9.1, 9.5], "r²SCAN+rVV10": [7.7, 8.4, 8.9], "optB88-vdW": [8.6, 9.2, 9.6], "RPBE": [6.4, 7.3, 8.0], "range": [2.2, 1.9, 1.6], "range_without_RPBE": [0.9, 0.8, 0.7]}}}, "in_rev-vdW-DF2": {"apart": {"SiCl*": "Si to 1 Ni and 2 Si", "H*": "H to 1 Si", "HCl*": "no bond to the slab", "Si*": "Si to 1 Ni and 3 Si"}, "along_the_path": {"before": {"eV_against_the_top_on_the_structures_mesh": -1.21, "parting_Si1–Cl2_Å": 2.09, "forming_Cl2–H3_Å": 4.79, "bonded": "Si to 1 Ni and 3 Si; H to 1 Si"}, "top": {"eV_against_the_top_on_the_structures_mesh": 0.0, "parting_Si1–Cl2_Å": 2.76, "forming_Cl2–H3_Å": 1.64, "bonded": "Si to 1 Ni and 3 Si; H to 1 Si"}, "after": {"eV_against_the_top_on_the_structures_mesh": -0.38, "parting_Si1–Cl2_Å": 3.95, "forming_Cl2–H3_Å": 1.31, "bonded": "Si to 1 Ni and 3 Si"}}, "at_the_top": {"bonds_to_the_slab_Å": {"Si1–Si(s)": [2.5, 2.51, 2.66], "Si1–Ni(s)": [2.51], "H3–Si(s)": [1.72]}, "own_bonds_Å": {"Cl2–H3": 1.64}, "bader_charge_e": -0.14, "bader_charges_e": {"Si1": 0.33, "Cl2": -0.46, "H3": -0.01}, "work_function_eV": {"clean": 4.74, "with_it": 5.39}, "d_band_centre_of_the_bonded_atoms_when_clean_eV": -2.67, "largest_move_of_a_slab_atom_Å": 0.24, "wavenumbers_cm-1": "770i 54 98 175 200 207 249 559 823", "structure_Å": "Si1 0.00 0.00 1.54; Cl2 0.01 -2.45 2.82; H3 0.01 -3.59 1.64; Ni(s) 0.01 0.11 -0.96; Si(s) -1.85 -0.93 0.13; Si(s) 1.86 -0.93 0.14; Si(s) 0.01 2.26 0.14; Si(s) 0.01 -4.27 0.07"}}, "run_times": ["a search for a fragment's poses with the learned potential PET-MAD (110 atoms): 283 s on 16 vCPUs (AMD EPYC).", "a search for a step's saddles with the learned potential PET-MAD (111 atoms): 953 s on 16 vCPUs (AMD EPYC).", "rev-vdW-DF2 search for a saddle and its ends in our DFT code, with the learned potential PET-MAD choosing the steps (111 atoms): 465 s on 16 vCPUs (AMD EPYC).", "rev-vdW-DF2 relaxation of a slab in our DFT code (108 atoms): 33 s on 16 vCPUs (AMD EPYC).", "rev-vdW-DF2 single point on a slab in our DFT code, with a search for lower electronic states, 3 runs (108 to 111 atoms): 26 to 360 s each on 16 vCPUs (AMD EPYC).", "r²SCAN+rVV10 single point on a slab in our DFT code, with a search for lower electronic states, 2 runs (108 to 111 atoms): 128 to 271 s each on 16 vCPUs (AMD EPYC).", "optB88-vdW single point on a slab in our DFT code, with a search for lower electronic states, 2 runs (108 to 111 atoms): 47 to 94 s each on 16 vCPUs (AMD EPYC).", "RPBE single point on a slab in our DFT code, with a search for lower electronic states, 2 runs (108 to 111 atoms): 45 to 62 s each on 16 vCPUs (AMD EPYC).", "searches for saddles and their ends with a learned potential, and not DFT (111 atoms): 15 s on one shared H100.", "rev-vdW-DF2 force constants of an adsorbate by finite differences in our DFT code (111 atoms): 546 s on 16 vCPUs (AMD EPYC)."]}